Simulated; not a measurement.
{"formula": "Bi2MgO6", "space_group": "P4_2/mnm", "property": "point defect", "of": {"defect": "Mg on Bi's site"}, "method": {"name": "r²SCAN supercell at one k-point, searched from several starting structures in PBEsol, corrected for its size, and set against HSE06's band edges", "program": "VASP 6.6.1, with our DFT code for the band edges and the permittivity, and pydefect 0.10.1 for the correction", "known_error": "This sort of defect wasn't checked systematically, but donors' levels deeper than 0.1 eV were 0.4 eV from measured ones on average, and anion vacancies' 0.6 eV; formation energies were 0.5 eV off for Schottky and Frenkel pairs, nearly all in halides, and a like calculation of neutral oxygen vacancies was 0.8 eV off."}, "notes": ["The values leave out spin–orbit coupling.", "The remaining notes are on the crystal's structure and ground state.", "The ground state's two gaps alone don't show whether spin–orbit coupling has inverted the bands."], "caution": "Some of these results are doubtful; see the notes after them.", "structure": {"cell": {"a": 4.843, "c": 9.762}, "sites": [["Bi", "4e", 0, 0, 0.333], ["Mg", "2a", 0, 0, 0], ["O", "4f", 0.3035, 0.3035, 0], ["O", "8j", 0.3075, 0.3075, 0.3344]], "relaxed_in": "r²SCAN", "starting_structure": "a calculated one from the Materials Project"}, "values": {"host_band_gap_eV": 1.04, "stable_charges": null, "transition_levels": [{"charges": "0/-1", "above_valence_band_eV": null, "below_conduction_band_eV": null}], "formation_energy_with_fermi_level_at_valence_band_top_eV": {"0": null, "-1": null, "-3": 8.16}, "formation_energy_with_fermi_level_in_mid_gap_eV": null, "growth_for_these_energies": {"chemical_potentials_from_elements_at_0_K_eV": {"Mg": -5.98, "Bi": -3.3}, "in_equilibrium_with": ["the phases into which the crystal would decompose, in its place", "solid BiO₂ from the Materials Project", "solid Bi₂Mg₄O₉ from Alexandria"]}}, "ground_state": {"method": "r²SCAN", "program": "our DFT code", "energy_above_hull_meV_per_atom": 14, "magnetic_order": "none"}, "notes_on_the_results": {"notes": ["Charges from −1 to −3 were calculated, in a supercell of 72 atoms whose images lie 9.7 Å apart. There, at one mean-value k-point, away from Γ, VASP relaxed seven defect structures with PBEsol, and then, with r²SCAN, the best at each charge that the defect held. A relaxation stops, often at its first step in the second functional, once it is predicted to gain under 4 meV more in the first or 8 meV in the second, and that gain is counted. One that runs out of steps may have up to 50 meV left. The size correction (after Kumagai and Oba) uses a static permittivity of 12.0 to 16.0 by axis, from our DFT code's perturbation theory with r²SCAN. That functional gives this crystal a direct gap of only 0.10 eV, so the permittivity is a rough one, from a coarse k-mesh that avoids the points of high symmetry.", "Aligned by the mean electrostatic potential, HSE06's valence-band top lies 0.90 eV below r²SCAN's, and its conduction-band bottom 0.11 eV above r²SCAN's, whose gap is 0.03 eV with the supercell's settings. Since its bands meet or nearly do, r²SCAN's edges needn't be the same states as HSE06's, so whatever rests on them is rough. Unless it is said below, a deep level stays put while those edges move, so its depth changes by that edge's shift.", "The level (0/−1) isn't settled: at a charge of 0, not every starting structure settled in the search for a distortion that traps its hole. It isn't known whether the defect can turn positive.", "At a charge of −1, it has 6 O at 2.06 to 2.09 Å, where Bi had 6 O at 2.11 Å.", "By these energies the crystal can't form from O₂ at 1000 K and 1 bar (−1.10 eV for O), so, of the growths that its competing phases allow, the one that needs the least of that gas is taken, whether or not it is the best. These energies put the crystal 11 meV per atom above its competing phases of other formulas, which is within the functional's error, so it is taken as level with them, which narrows the chemical potentials' range or fixes them.", "This method gives each carrier all of its band edge's move from r²SCAN to HSE06, or none of it, though a carrier may really take a part. Carriers that several atoms near the defect share are given none, which may leave the calculated state too low at a charge of −1 and −2. So the energy at a charge of −1 or −2 turns on that, and isn't settled. That leaves the list of stable charges, the formation energy in mid-gap and the level (0/−1) unsettled.", "These further numbers aren't settled. With a calculated band mass of 1.7 free-electron masses, a hydrogen-like model would bind the hole at a charge of 0 by roughly 0.11 eV.", "The size correction reaches 1.7 eV, so the energy at a charge of −3 is less sure. This Mg has no valence electron left to give once the defect's charge is −3, so at −1 the further holes are on the host's atoms, some of which may have formed a new bond. Only the nearest neighbours are listed, so longer bonds may be left out.", "With two or more holes, this defect may have a lower structure than the search found, since the atoms around it can then bond or move in more ways than were tried. So the values that this is likeliest to change aren't given, and the others are for the structures that were found.", "The remaining notes are on the crystal's structure and ground state.", "In r²SCAN, a gap as narrow as this crystal's is often half the real one, or less."]}, "run_times": {"this_property": ["Our DFT code, HSE06 single point (18 atoms, 64 k-points): 32 s on 16 vCPUs (AMD EPYC).", "Our DFT code, r²SCAN single point with band energies (18 atoms, 72 k-points, bands at 4 k-points): 19 s on 4 vCPUs (Intel Xeon).", "Our DFT code, r²SCAN DFPT permittivity and Born charges with their ground state (18 atoms, 75 k-points): 2.5 min on 16 vCPUs (AMD EPYC).", "Our DFT code, r²SCAN DFPT Γ-point phonons with their ground state (18 atoms, 75 k-points): 15 min on 16 vCPUs (AMD EPYC).", "pydefect, finite-size charge corrections, 10 runs: 2 to 3 s each on 4 vCPUs, summing to 27 s.", "Its runs, timed or not, include those on the perfect crystal, and any on an element, but not those behind its hull of competing phases."]}}